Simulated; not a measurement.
{"formula": "CaAgSb", "space_group": "P6_3mc", "property": "Pockels effect", "method": {"name": "r²SCAN perturbation theory for χ⁽²⁾, the Raman tensors and the Born charges, and r²SCAN+rVV10 finite displacements for the vibrations at Γ, in a clamped cell at 0 K and at low optical frequency", "program": "The DFT code, with our own scripts for combining those by Veithen, Gonze and Ghosez's formula", "known_error": "In our tests on three crystals whose gaps in r²SCAN are under 1.5 eV, CdSe's r was 0.9 times the measured one, GaAs's 1.4 times, and CuCl's had the wrong sign."}, "notes": ["r is in Voigt's notation, with x along a and z along c. Symmetry gives the entries that aren't listed, and all change sign in the inverted crystal.", "Each largest value is over all polarisations of the light and directions of the field. The field's sense, which isn't given, is the one that makes r positive, and its parts' signs follow that.", "A field E changes the refractive index n by −n³rE/2.", "If spin–orbit coupling, which this response leaves out, makes the real gap narrower than r²SCAN's is without it, the electrons' response is probably larger, and if it closes or inverts the gap these values don't hold.", "The remaining notes are on the crystal's structure and ground state.", "With spin–orbit coupling a gap in r²SCAN+rVV10 is usually too narrow, so it needn't be nearer the real one than the gap without."], "caution": "The crystal's structure or ground state is in some doubt; see the notes after the results.", "values": {"largest_r_pm_per_V": 5.06, "largest_n3r_pm_per_V": 259, "largest_n3r_over_the_permittivity_along_the_field_pm_per_V": 11.3, "of_the_largest_r": {"light_polarised": "at θ = 90° from z, at any φ", "field": "along c", "electrons_part_pm_per_V": 1.39, "ions_part_pm_per_V": 3.67, "clamped_permittivity_along_the_field": 22.9, "vibrations_that_give_most": [{"frequency_cm-1": 75, "part_pm_per_V": 2.11, "kinetic_energy": "58% on Ag and 39% on Sb"}, {"frequency_cm-1": 148, "part_pm_per_V": 1.56, "kinetic_energy": "82% on Ca and 16% on Sb"}]}, "r_pm_per_V": {"r13": -5.06, "r51": -2.26, "r33": 1.21}, "electrons_parts_pm_per_V": {"r13": -1.39, "r51": -1.41, "r33": 2.53}, "ions_parts_pm_per_V": {"r13": -3.67, "r51": -0.85, "r33": -1.32}, "refractive_indices_for_light_polarised": {"across c": 3.711, "along c": 3.69}}, "structure": {"cell": {"a": 4.718, "c": 7.642}, "sites": [["Ca", "2a", 0, 0, 0], ["Ag", "2b", "1/3", "2/3", 0.1928], ["Sb", "2b", "1/3", "2/3", 0.7847]], "relaxed_in": "r²SCAN+rVV10", "starting_structure": "a calculated one from the Open Quantum Materials Database"}, "ground_state": {"method": "r²SCAN+rVV10", "program": "dft", "energy_above_hull_meV_per_atom": 6, "magnetic_order": "none"}, "notes_on_the_results": {"notes": ["The electrons' response keeps r²SCAN's own gap, which is about 0.4 eV on its k-mesh, though a mesh can miss the band edges. The cell is clamped, as above its acoustic resonances, so the part that a piezoelectric strain adds is left out.", "The product n³r is largest for about the same light and field as r.", "The ratio of n³r to the clamped permittivity along the field is largest for about the same light and field as r.", "The remaining notes are on the crystal's structure and ground state.", "The crystal lies 6 meV per atom above another structure of this formula, one built by analogy with a form of CaAgAs, in space group P-62m.", "In r²SCAN+rVV10, a gap as narrow as this crystal's is often half the real one, or less."]}, "run_times": {"this_property": ["r²SCAN DFPT Raman tensors and χ⁽²⁾ with their ground state (6 atoms, 75 k-points, 1,764-point k-mesh for the density and further k-points of its own for the field's response): 6.8 min on 16 vCPUs (AMD EPYC).", "r²SCAN+rVV10 finite-difference Γ-point phonons with their ground state (6 atoms, 196 k-points): 18 s on 16 vCPUs (AMD EPYC).", "r²SCAN DFPT permittivity and Born charges with their ground state (6 atoms, 196 k-points, 2,025-point k-mesh for the density and further k-points of its own for the field's response): 3.0 min on 4 vCPUs (AMD EPYC).", "Together these used 2.1 vCPU-hours."]}}